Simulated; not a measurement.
{"formula": "KSrNpO4", "space_group": "I4mm", "property": "electric field gradients and quadrupole couplings", "method": {"name": "r²SCAN+U (U = 1 eV on Np)", "program": "dft", "known_error": "In our tests on 74 crystals, none a known magnet or with a U, 83 quadrupole couplings lay typically 10% from the measured ones, but small ones can be far off, and in four salts with nearly degenerate d orbitals Fe's Mössbauer splittings were mostly 1.6 to 3 times too large."}, "notes": ["The gradients are for atoms at rest. Vzz is the tensor's principal value of largest size. A coupling is the size of eQVzz/h, for the isotope's tabulated quadrupole moment Q (Stone, IAEA, INDC(NDS)-0833, 2021). A site's number counts its element's sites in the structure's order.", "Spin–orbit coupling is left out, which can move the gradients at and beside Np. In our tests it moved some heavy elements' by next to nothing, and Bi's in Bi₂Se₃ by over half.", "The gradients are those of the magnetic state, whose order, uneven filling of the orbitals or slight distortion can give a site a gradient or an asymmetry that the structure's symmetry forbids. Where it makes a site's atoms differ, the largest is given. An NQR line leaves out the hyperfine field of that order, which would split it.", "The remaining notes are on the crystal's structure and ground state.", "The ground state's moments on neptunium are the spins alone, without the orbital moments that spin–orbit coupling brings. The real moments on neptunium, and their order, may be quite different, or they may vanish.", "With spin–orbit coupling a gap in r²SCAN+U is usually too narrow, so it needn't be nearer the real one than the gap without.", "r²SCAN+U can choose the wrong magnetic order, or give one to a crystal that really has none."], "caution": "The crystal's structure or ground state is in some doubt; see the notes after the results.", "structure": {"cell": {"a": 4.393, "c": 12.597}, "sites": [["K", "2a", 0, 0, 0], ["Sr", "2a", 0, 0, 0.2873], ["Np", "2a", 0, 0, 0.6423], ["O", "2a", 0, 0, 0.4819], ["O", "2a", 0, 0, 0.801], ["O", "4b", 0, 0.5, 0.158]], "relaxed_in": "r²SCAN+U (U = 1 eV on Np)", "starting_structure": "a calculated one from the Alexandria database"}, "values": {"sites": {"K": {"Vzz_1e21_V_per_m2": -2.1, "asymmetry": 0.01, "Vzz_axis": "towards a neighbouring O", "isotope": "39K", "quadrupole_coupling_size_MHz": 3.06, "highest_NQR_line_MHz": 1.53}, "Sr": {"Vzz_1e21_V_per_m2": -6.36, "asymmetry": 0.02, "isotope": "87Sr", "quadrupole_coupling_size_MHz": 46.9, "highest_NQR_line_MHz": 7.81}, "Np": {"Vzz_1e21_V_per_m2": null}, "O1": {"Vzz_1e21_V_per_m2": 1.14, "asymmetry": 0.12, "isotope": "17O", "quadrupole_coupling_size_MHz": 0.704, "highest_NQR_line_MHz": 0.211}, "O2": {"Vzz_1e21_V_per_m2": 0.54, "asymmetry": 0.09, "isotope": "17O", "quadrupole_coupling_size_MHz": 0.334, "highest_NQR_line_MHz": 0.1}, "O3": {"Vzz_1e21_V_per_m2": -2.4, "asymmetry": 0.76, "isotope": "17O", "quadrupole_coupling_size_MHz": 1.48, "highest_NQR_line_MHz": 0.408}}}, "ground_state": {"method": "r²SCAN+U", "program": "dft", "energy_above_hull_meV_per_atom": 52, "magnetic_order": "antiferromagnetic"}, "notes_on_the_results": {"notes": ["In 10²¹ V/m², Vzz comes out as +12.6 (asymmetry 0.35) at Np. That isn't given as a value, since the f shell may be partly filled, and this calculation can't be relied on for which of its orbitals are filled.", "The remaining notes are on the crystal's structure and ground state.", "An order of the f orbitals strains the crystal by up to 0.2% and shifts atoms by up to 0.09 Å, which is averaged out in the structure that is given.", "The electrons with a U may settle in several states, and this is the lowest that a search found in this cell."]}, "run_times": {"this_property": ["r²SCAN+U single point with electric field gradients (14 atoms, 144 k-points, spin-polarised): 13 s on 16 vCPUs (AMD EPYC)."]}}